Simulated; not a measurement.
{"series": "Zn adatoms at a close-packed step of metals' fcc (100) faces", "what_changes": "the substrate's metal", "about": "These values are gathered from the members' own records, and the series may have further members that aren't given here. A pair of members is compared in the methods that have both. The methods disagree on it if two put it in opposite orders, each by more than any stated margin, and it's otherwise too close to tell if one is within that margin. Signs are counted likewise. A percentage is null where the mean size is within the margin. Agreement between methods doesn't show that they're right.", "quantities": [{"quantity": "barrier for hopping along the step's foot, in eV", "methods_and_checks": ["Plane-wave PAW in the DFT code. Sites and paths were searched on a learned potential that was corrected to each member's first method, and were converged in every semilocal one, while any hybrid's values are single points. The steps lie only four to six rows apart, and wider terraces weren't tried. That, the slab's thinness and its k-mesh can each move a small value by a large part of itself. A barrier for hopping is the highest saddle on the lowest route that was found from the adatom's lowest site to a copy of it, less that site's energy. Against 5 measured barriers along steps, r²SCAN+rVV10's median error is 35% (0.27 eV), and against 10 measured Ehrlich–Schwoebel barriers it is 0.15 eV (120% of their mean size), with 0.68 eV the worst. PBEsol's are 39% and 136%, and RPBE's 30% and 98%. Always guessing the median measured value would err by 18% and 0.05 eV (44%), so both miss our marks. It was noticed afterwards that one measured descent probably counts from a trap at the step's brink. Counted so, r²SCAN+rVV10's median error falls to 0.10 eV (85%), which still misses. Real steps have kinks, at which descent can be easier."], "members": [{"member": "Al(100)", "r²SCAN+rVV10": 0.415, "PBEsol": 0.372, "RPBE": 0.281}, {"member": "fcc Co(100)", "RPBE": 0.231, "r²SCAN+rVV10": 0.346}, {"member": "Ni(100)", "RPBE": 0.26, "r²SCAN+rVV10": 0.375}, {"member": "Cu(100)", "r²SCAN+rVV10": 0.309, "PBEsol": 0.303, "RPBE": 0.226}, {"member": "Rh(100)", "note": "Its own record lists a doubt.", "PBEsol": 0.497, "r²SCAN+rVV10": 0.512, "RPBE": 0.404}, {"member": "Pd(100)", "note": "Its own record lists a doubt.", "PBEsol": 0.514, "r²SCAN+rVV10": 0.533, "RPBE": 0.433}, {"member": "Ag(100)", "note": "Its own record lists a doubt.", "r²SCAN+rVV10": 0.329, "PBEsol": 0.354, "RPBE": 0.216}, {"member": "Ir(100)", "r²SCAN+rVV10": 0.591, "PBEsol": 0.576, "RPBE": 0.474}, {"member": "Au(100)", "note": "Its own record lists a doubt.", "r²SCAN+rVV10": 0.531, "PBEsol": 0.548, "RPBE": 0.404}], "agreement": {"margin": 0.02, "RPBE against r²SCAN+rVV10": {"on_each_member's_sign": {"agree": 9, "disagree": 0}, "on_each_pair's_order": {"agree": 31, "disagree": 0, "too_close_to_tell": 5}, "mean_difference": -0.112, "mean_absolute_difference_as_percent_of_the_mean_size": 25.7, "mean_absolute_difference_in_changes_between_members_as_percent_of_their_mean_size": 13.6}, "PBEsol against r²SCAN+rVV10": {"on_each_member's_sign": {"agree": 7, "disagree": 0}, "on_each_pair's_order": {"agree": 16, "disagree": 0, "too_close_to_tell": 5}, "mean_difference": -0.008, "mean_absolute_difference_as_percent_of_the_mean_size": 4.3, "mean_absolute_difference_in_changes_between_members_as_percent_of_their_mean_size": 20.8}}}, {"quantity": "Ehrlich–Schwoebel barrier, by a hop, in eV", "methods_and_checks": ["Plane-wave PAW in the DFT code. Sites and paths were searched on a learned potential that was corrected to each member's first method, and were converged in every semilocal one, while any hybrid's values are single points. The steps lie only four to six rows apart, and wider terraces weren't tried. That, the slab's thinness and its k-mesh can each move a small value by a large part of itself. An Ehrlich–Schwoebel barrier is the descent's saddle less that of the terrace's hop. Against 5 measured barriers along steps, r²SCAN+rVV10's median error is 35% (0.27 eV), and against 10 measured Ehrlich–Schwoebel barriers it is 0.15 eV (120% of their mean size), with 0.68 eV the worst. PBEsol's are 39% and 136%, and RPBE's 30% and 98%. Always guessing the median measured value would err by 18% and 0.05 eV (44%), so both miss our marks. It was noticed afterwards that one measured descent probably counts from a trap at the step's brink. Counted so, r²SCAN+rVV10's median error falls to 0.10 eV (85%), which still misses. Real steps have kinks, at which descent can be easier."], "members": [{"member": "Al(100)", "r²SCAN+rVV10": 0.059, "PBEsol": 0.076, "RPBE": 0.01}, {"member": "fcc Co(100)", "RPBE": 0.115, "r²SCAN+rVV10": 0.09}, {"member": "Ni(100)", "RPBE": 0.129, "r²SCAN+rVV10": 0.405}, {"member": "Cu(100)", "r²SCAN+rVV10": 0.184, "PBEsol": 0.173, "RPBE": 0.079}, {"member": "Rh(100)", "note": "Its own record lists a doubt.", "PBEsol": 0.268, "r²SCAN+rVV10": 0.314, "RPBE": 0.191}, {"member": "Pd(100)", "note": "Its own record lists a doubt.", "PBEsol": 0.158, "r²SCAN+rVV10": 0.235, "RPBE": 0.114}, {"member": "Ag(100)", "note": "Its own record lists a doubt.", "r²SCAN+rVV10": 0.149, "PBEsol": 0.134, "RPBE": 0.065}, {"member": "Ir(100)", "r²SCAN+rVV10": 0.269, "PBEsol": 0.222, "RPBE": 0.175}, {"member": "Au(100)", "note": "Its own record lists a doubt.", "r²SCAN+rVV10": 0.128, "PBEsol": 0.103, "RPBE": 0.057}], "agreement": {"margin": 0.02, "RPBE against r²SCAN+rVV10": {"on_each_member's_sign": {"agree": 8, "disagree": 0, "too_close_to_tell": 1}, "on_each_pair's_order": {"agree": 25, "disagree": 5, "too_close_to_tell": 6}, "mean_difference": -0.0998, "mean_absolute_difference_as_percent_of_the_mean_size": 51.7, "mean_absolute_difference_in_changes_between_members_as_percent_of_their_mean_size": 63.8}, "PBEsol against r²SCAN+rVV10": {"on_each_member's_sign": {"agree": 7, "disagree": 0}, "on_each_pair's_order": {"agree": 20, "disagree": 0, "too_close_to_tell": 1}, "mean_difference": -0.0291, "mean_absolute_difference_as_percent_of_the_mean_size": 17.8, "mean_absolute_difference_in_changes_between_members_as_percent_of_their_mean_size": 34.0}}}, {"quantity": "Ehrlich–Schwoebel barrier, by exchange, in eV", "methods_and_checks": ["Plane-wave PAW in the DFT code. Sites and paths were searched on a learned potential that was corrected to each member's first method, and were converged in every semilocal one, while any hybrid's values are single points. The steps lie only four to six rows apart, and wider terraces weren't tried. That, the slab's thinness and its k-mesh can each move a small value by a large part of itself. An Ehrlich–Schwoebel barrier is the descent's saddle less that of the terrace's hop. Against 5 measured barriers along steps, r²SCAN+rVV10's median error is 35% (0.27 eV), and against 10 measured Ehrlich–Schwoebel barriers it is 0.15 eV (120% of their mean size), with 0.68 eV the worst. PBEsol's are 39% and 136%, and RPBE's 30% and 98%. Always guessing the median measured value would err by 18% and 0.05 eV (44%), so both miss our marks. It was noticed afterwards that one measured descent probably counts from a trap at the step's brink. Counted so, r²SCAN+rVV10's median error falls to 0.10 eV (85%), which still misses. Real steps have kinks, at which descent can be easier."], "members": [{"member": "Al(100)", "r²SCAN+rVV10": -0.121, "PBEsol": -0.108, "RPBE": 0.067}, {"member": "fcc Co(100)", "RPBE": 0.663, "r²SCAN+rVV10": 0.468}, {"member": "Ni(100)", "RPBE": 0.557, "r²SCAN+rVV10": 0.628}, {"member": "Cu(100)", "r²SCAN+rVV10": 0.276, "PBEsol": 0.294, "RPBE": 0.335}, {"member": "Rh(100)", "note": "Its own record lists a doubt.", "PBEsol": 0.869, "r²SCAN+rVV10": 0.744, "RPBE": 0.772}, {"member": "Pd(100)", "note": "Its own record lists a doubt.", "PBEsol": 0.053, "r²SCAN+rVV10": 0.004, "RPBE": 0.043}, {"member": "Ag(100)", "note": "Its own record lists a doubt.", "r²SCAN+rVV10": 0.074, "PBEsol": 0.087, "RPBE": 0.18}, {"member": "Au(100)", "note": "Its own record lists a doubt.", "r²SCAN+rVV10": -0.199, "PBEsol": -0.136, "RPBE": -0.12}], "agreement": {"margin": 0.02, "RPBE against r²SCAN+rVV10": {"on_each_member's_sign": {"agree": 6, "disagree": 1, "too_close_to_tell": 1}, "on_each_pair's_order": {"agree": 26, "disagree": 2}, "mean_difference": 0.0779, "mean_absolute_difference_as_percent_of_the_mean_size": 30.4, "mean_absolute_difference_in_changes_between_members_as_percent_of_their_mean_size": 24.1}, "PBEsol against r²SCAN+rVV10": {"on_each_member's_sign": {"agree": 5, "disagree": 0, "too_close_to_tell": 1}, "on_each_pair's_order": {"agree": 15, "disagree": 0}, "mean_difference": 0.0468, "mean_absolute_difference_as_percent_of_the_mean_size": 19.8, "mean_absolute_difference_in_changes_between_members_as_percent_of_their_mean_size": 12.4}}}, {"quantity": "energy at the step's foot, from the terrace, in eV", "methods_and_checks": ["Plane-wave PAW in the DFT code. Sites and paths were searched on a learned potential that was corrected to each member's first method, and were converged in every semilocal one, while any hybrid's values are single points. The steps lie only four to six rows apart, and wider terraces weren't tried. That, the slab's thinness and its k-mesh can each move a small value by a large part of itself. It is negative where the step's foot binds the adatom more strongly than the terrace does. It wasn't checked against measurements."], "members": [{"member": "Al(100)", "r²SCAN+rVV10": -0.156, "PBEsol": -0.163, "RPBE": -0.102}, {"member": "fcc Co(100)", "RPBE": -0.333, "r²SCAN+rVV10": -0.611}, {"member": "Ni(100)", "RPBE": -0.316, "r²SCAN+rVV10": -0.318}, {"member": "Cu(100)", "r²SCAN+rVV10": -0.391, "PBEsol": -0.373, "RPBE": -0.266}, {"member": "Rh(100)", "note": "Its own record lists a doubt.", "PBEsol": -0.329, "r²SCAN+rVV10": -0.328, "RPBE": -0.249}, {"member": "Pd(100)", "note": "Its own record lists a doubt.", "PBEsol": -0.338, "r²SCAN+rVV10": -0.311, "RPBE": -0.243}, {"member": "Ag(100)", "note": "Its own record lists a doubt.", "r²SCAN+rVV10": -0.271, "PBEsol": -0.267, "RPBE": -0.162}, {"member": "Ir(100)", "r²SCAN+rVV10": -0.183, "PBEsol": -0.187, "RPBE": -0.116}, {"member": "Au(100)", "note": "Its own record lists a doubt.", "r²SCAN+rVV10": -0.104, "PBEsol": -0.103, "RPBE": -0.041}], "agreement": {"margin": 0.02, "RPBE against r²SCAN+rVV10": {"on_each_member's_sign": {"agree": 9, "disagree": 0}, "on_each_pair's_order": {"agree": 29, "disagree": 1, "too_close_to_tell": 6}, "mean_difference": 0.0939, "mean_absolute_difference_as_percent_of_the_mean_size": 31.6, "mean_absolute_difference_in_changes_between_members_as_percent_of_their_mean_size": 46.3}, "PBEsol against r²SCAN+rVV10": {"on_each_member's_sign": {"agree": 7, "disagree": 0}, "on_each_pair's_order": {"agree": 20, "disagree": 0, "too_close_to_tell": 1}, "mean_difference": -0.00229, "mean_absolute_difference_as_percent_of_the_mean_size": 3.6, "mean_absolute_difference_in_changes_between_members_as_percent_of_their_mean_size": 12.2}}}, {"quantity": "adsorption energy at the step's foot, in eV", "methods_and_checks": ["Plane-wave PAW in the DFT code. Sites and paths were searched on a learned potential that was corrected to each member's first method, and were converged in every semilocal one, while any hybrid's values are single points. The steps lie only four to six rows apart, and wider terraces weren't tried. That, the slab's thinness and its k-mesh can each move a small value by a large part of itself. An adsorption energy is from the clean slab and the free atom, and is negative where the atom binds. Against 26 measured adsorption energies of metal atoms, nearly all on metals, r²SCAN+rVV10's median error is 26% (0.53 eV; always guessing the measured median gives 15%), and it binds too strongly in 21. That misses our mark of 10%."], "members": [{"member": "Al(100)", "r²SCAN+rVV10": -1.555, "PBEsol": -1.497, "RPBE": -0.766}, {"member": "fcc Co(100)", "RPBE": -1.397, "r²SCAN+rVV10": -2.308}, {"member": "Ni(100)", "RPBE": -1.644, "r²SCAN+rVV10": -2.562}, {"member": "Cu(100)", "r²SCAN+rVV10": -2.105, "PBEsol": -1.998, "RPBE": -1.112}, {"member": "Rh(100)", "note": "Its own record lists a doubt.", "PBEsol": -2.924, "r²SCAN+rVV10": -3.056, "RPBE": -1.976}, {"member": "Pd(100)", "note": "Its own record lists a doubt.", "PBEsol": -2.996, "r²SCAN+rVV10": -3.08, "RPBE": -2.009}, {"member": "Ag(100)", "note": "Its own record lists a doubt.", "r²SCAN+rVV10": -1.68, "PBEsol": -1.655, "RPBE": -0.725}, {"member": "Ir(100)", "r²SCAN+rVV10": -3.278, "PBEsol": -3.082, "RPBE": -2.13}, {"member": "Au(100)", "note": "Its own record lists a doubt.", "r²SCAN+rVV10": -2.209, "PBEsol": -2.122, "RPBE": -1.168}], "agreement": {"margin": 0.02, "all methods": {"on_each_member's_sign": {"agree": 9, "disagree": 0}, "on_each_pair's_order": {"agree": 35, "disagree": 1}}, "RPBE against r²SCAN+rVV10": {"on_each_member's_sign": {"agree": 9, "disagree": 0}, "on_each_pair's_order": {"agree": 35, "disagree": 1}, "mean_difference": 0.99, "mean_absolute_difference_as_percent_of_the_mean_size": 40.8, "mean_absolute_difference_in_changes_between_members_as_percent_of_their_mean_size": 17.5}, "PBEsol against r²SCAN+rVV10": {"on_each_member's_sign": {"agree": 7, "disagree": 0}, "on_each_pair's_order": {"agree": 21, "disagree": 0}, "mean_difference": 0.0984, "mean_absolute_difference_as_percent_of_the_mean_size": 4.1, "mean_absolute_difference_in_changes_between_members_as_percent_of_their_mean_size": 7.7}}}]}